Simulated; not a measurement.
{"formula": "Sc3AuAl2", "space_group": "P4/mmm", "property": "orbital make-up of the electronic states", "method": {"name": "r²SCAN, with Löwdin's projections of the states", "program": "our DFT code", "known_error": "In our tests on 61 crystals, our DFT code and VASP agreed within 0.05 eV on a centre and 1 point on a share nine times in ten, but another choice of orbitals often changes a share by 10 to 60% of itself, and typically moves a centre by 0.1 eV, or by 0.3 for an early metal's d and 0.7 for a metal's p."}, "notes": ["Our DFT code projects the states on free atoms' orbitals, made orthogonal by Löwdin's method, and our own script averages over energy, so counts and shares are approximate.", "A shell's centre is the mean energy of the middle 80% of its filled states, over all its element's atoms, and its marks are the means around their 10% and 90% points. Its count includes its share of the bonds, so a formally empty shell has one too.", "Energies are from the Fermi level, and states are counted down to −12 eV, or −17 for Sc 3d and Al 3p. A shell may have gaps between its marks, so its centre is a mean and needn't be a level. Weight in a distant band can pull a mark far out, and the centre too.", "Densities of states are of both spins, and are converged to about 5%, except beside narrow peaks and in dips. Those at the Fermi level are averaged over about 0.1 eV, so beside a steep edge they take in its tail.", "The rest of the states lies in shells that aren't named, such as most elements' outer s, or in no orbital, as between the atoms. Most metals' empty p shells aren't projected on, so their neighbours' counts and shares take in part of that weight.", "The d shell of Sc is wide enough to take in part of the neighbours' states, so its weight in the filled states and at the Fermi level can be too high.", "These states are calculated without spin–orbit coupling, which would split Au 5d."], "values": {"filled_shells": {"Sc 3d": {"electrons_per_atom": 1.9, "centre_eV": -2.14, "lower_mark_eV": -5.5, "upper_mark_eV": -0.3}, "Au 5d": {"electrons_per_atom": 9.6, "centre_eV": -5.36, "lower_mark_eV": -6.1, "upper_mark_eV": -4.3}, "Al 3p": {"electrons_per_atom": 2.5, "centre_eV": -2.76, "lower_mark_eV": -5.9, "upper_mark_eV": -0.9}}, "states_at_the_fermi_level_per_eV_per_atom": 0.56, "mean_states_per_eV_per_atom_in_ranges_from_the_fermi_level": {"−1.5 to 0 eV": 0.49, "−0.3 to 0 eV": 0.46, "0 to 0.3 eV": 0.91, "0 to 1.5 eV": 1.21}, "shares_at_the_fermi_level_percent": {"Sc 3d": 69, "Al 3p": 12, "Au 5d": 4, "the rest": 14}, "states_at_the_fermi_level_per_eV_per_atom_of_its_element": {"Sc 3d": 0.77, "Au 5d": 0.14, "Al 3p": 0.2}}, "structure": {"cell": {"a": 3.426, "c": 9.893}, "sites": [["Sc", "1a", 0, 0, 0], ["Sc", "2g", 0, 0, 0.336], ["Au", "1d", 0.5, 0.5, 0.5], ["Al", "2h", 0.5, 0.5, 0.1649]], "relaxed_in": "r²SCAN", "starting_structure": "a calculated one from the Alexandria database"}, "ground_state": {"method": "r²SCAN", "program": "our DFT code", "energy_above_hull_meV_per_atom": 37, "magnetic_order": "none"}, "notes_on_the_results": {"notes": ["Within 1.5 eV of the Fermi level the density of states, per eV and atom and averaged over about 0.1 eV, is highest (1.67) at +1.30 eV. Within 1.5 eV of the Fermi level it is lowest (0.38) at −0.35 eV."]}, "run_times": {"this_property": ["Our DFT code, r²SCAN single point with density of states (6 atoms, 400 k-points, 2,527-point k-mesh for the density of states): 27 s on 4 vCPUs (AMD EPYC)."]}}